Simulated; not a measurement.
{"material": "amorphous SiO₂/largely crystalline HfO₂ with an oxide layer of 75% Y and 25% Sr", "family": "dipole layers between amorphous silica and largely crystalline hafnia", "design": {"dopant": "Sr", "codopant": "Y", "share": 75}, "added_cations_1e14_per_cm2": {"Sr": 1.81, "Y": 5.44}, "method": "Learned potentials made this structure. NEP89 quenched the two films, and PET-MAD relaxed them, and then, with every mass set to 25 u, melted the middle of the stack at 5000 K, held it at 3200 K for 4.5 ps, cooled it to 1400 K in 9 ps and then to 100 K, and relaxed it. r²SCAN at 500 eV (PAW, Γ point, dipole correction) then relaxed it for up to 12 steps, towards 0.12 eV/Å. Atoms tagged 0 stayed where the potentials put them, and those tagged 2 moved as one body. The undoped stacks' and crystalline oxides' values were calculated beforehand in the DFT code, with the same PAW files. A threshold shift is the vacuum step of a blank, which is the same stack with a layer of HfO₂, less this stack's.", "check_against_measurements": "This method missed its check: for six elements, differences between mean shifts were 0.32 V off, where 0.25 was allowed and predicting no change gives 0.44. That supports a large change's direction, and not its size. The other quantities are unchecked. Measured with Sr alone, in other stacks: the most negative of five caps of unknown dose (Kirsch et al., Applied Physics Letters, 2008), whose shifts were 0.25 to 0.6 V in size (Sivasubramani et al., VLSI Symposium 2007). Measured with Y alone, in other stacks: −0.14 V for 0.1 nm of its oxide, and −0.22 V for 0.7 nm (Zheng et al., IEEE Transactions on Electron Devices, 2022).", "limits": "There is no silicon channel, gate metal or fixed charge, and the layer was put at the interface by hand. The potentials have no explicit long-range electrostatics. PET-MAD's energies favour large dipoles more than r²SCAN's do, so it probably exaggerates differences between layers. The slab's free faces can set its gap. The melt's height is fixed by an assumed volume for each oxide, which the added thickness mostly repeats.", "note": "This is one small glass. Its step scatters from glass to glass by 0.6 to 1.2 V, depending on the layer, so only the mean of many is a prediction. A state's shares are as the DFT code divides it among the atoms, and another division would give other shares.", "zero_of_the_shifts": "The blank only adds HfO₂ to HfO₂, which should shift nothing, yet its vacuum step lies 0.26 ± 0.05 V from that of the stack with no layer, for an unknown cause. So the zero of these shifts is unsure by about that much, and those from the blank were mostly more negative than the measured ones.", "threshold_shift_of_all_cells_V": {"mean": -0.587, "standard_error": 0.08, "cells": 128, "mean_from_the_stack_with_no_layer": -0.322}, "r2SCAN": {"vacuum_step_hafnia_less_silica_eV": 0.055, "slab_gap_eV": 3.794, "highest_filled_state_shares": {"Si": 0.0, "O": 0.95, "Hf": 0.02, "Y": 0.02, "Sr": 0.01}, "lowest_empty_state_shares": {"Si": 0.36, "O": 0.63, "Hf": 0.0, "Y": 0.01, "Sr": 0.0}, "threshold_shift_V": -0.676, "largest_force_left_eV_per_angstrom": 0.416, "dopants": {"Sr": {"effective_coordination_number": 4.92, "oxygen_bond_angstrom": 2.49, "share_of_its_oxygens_on_Si": 0.64, "share_of_its_oxygens_on_Hf": 0.18}, "Y": {"effective_coordination_number": 4.72, "oxygen_bond_angstrom": 2.229, "share_of_its_oxygens_on_Si": 0.5, "share_of_its_oxygens_on_Hf": 0.5}}, "Si_O_Si_bridges": 42, "oxygens_on_one_Si": 12, "O_O_bonds": 0}, "structure_from_the_learned_potentials": {"cell_angstrom": [10.5, 10.5, 30.0], "elements": "Si O O Si Si O O O O Si O O O Si O Si O Si O O O O Si O Si Si Si Si O O Si O O O Si Si Si Si O O O O Si O O O Si O O O O O O O O Si O O O O O O O O O Si O Si O Si O Si O O O Hf O O Hf O Hf Hf Hf O O Hf Hf O Hf O O O Hf O Hf O O O O O Hf Hf O O Hf O Hf O O O O O O Hf Hf O O Hf O O O O O Hf O Hf O O O Hf O Hf O O O Hf Hf O O Hf O O O O O O Y Y Y O O Y Y O O O Y O Sr O Sr O O", "tags": "0111101011101010110111000111001100110100100001010011111111011110001000012122112121212112222112111121222122111121111221221211222222122112121121211111111111111111111", "positions_angstrom": [[6.169, 8.598, 8.832], [0.924, 2.568, 12.445], [7.842, 2.272, 12.008], [10.168, 9.914, 11.065], [8.104, 3.537, 12.907], [3.147, 6.063, 7.073], [3.518, 6.215, 10.933], [7.966, 6.501, 6.33], [5.369, 8.061, 10.151], [8.149, 8.155, 12.512], [9.998, 0.73, 15.814], [3.481, 0.656, 8.493], [1.208, 4.83, 11.104], [1.668, 5.991, 7.763], [6.662, 8.746, 12.524], [1.436, 3.488, 6.464], [1.172, 9.982, 11.659], [2.122, 2.22, 13.525], [7.749, 8.847, 9.024], [2.418, 4.872, 17.351], [5.092, 1.29, 10.559], [1.306, 7.369, 11.732], [9.06, 3.06, 6.81], [9.16, 4.525, 7.454], [2.323, 1.757, 8.68], [0.164, 3.679, 11.545], [5.461, 4.893, 12.739], [1.918, 6.226, 10.786], [2.502, 4.258, 5.451], [5.231, 5.897, 5.673], [8.871, 7.877, 9.707], [7.046, 4.724, 12.586], [0.892, 1.212, 9.202], [1.892, 6.64, 9.243], [4.515, 7.408, 11.376], [1.111, 0.699, 15.949], [6.396, 6.218, 6.817], [1.96, 8.708, 12.418], [6.425, 4.864, 7.754], [9.197, 1.808, 7.843], [8.135, 3.272, 14.504], [5.918, 7.503, 7.673], [6.14, 3.351, 7.177], [2.119, 2.193, 7.128], [5.834, 2.175, 8.247], [2.996, 2.71, 9.883], [3.899, 4.96, 6.1], [3.613, 8.617, 12.068], [10.445, 3.09, 5.869], [4.702, 3.563, 6.428], [0.372, 6.917, 15.699], [3.337, 1.767, 12.466], [1.714, 8.745, 13.959], [9.97, 3.109, 10.168], [5.304, 6.511, 12.483], [3.999, 2.47, 11.176], [4.741, 3.822, 11.696], [9.282, 0.606, 10.342], [7.493, 2.953, 6.295], [3.944, 6.735, 15.546], [8.388, 7.289, 11.134], [10.192, 8.763, 9.934], [2.542, 3.337, 14.565], [9.209, 6.753, 8.661], [0.376, 6.528, 6.842], [5.028, 0.92, 8.911], [9.065, 9.591, 12.255], [9.854, 1.72, 9.325], [5.696, 10.062, 8.411], [9.309, 6.097, 7.213], [1.32, 4.409, 7.824], [5.18, 5.701, 15.542], [7.308, 10.165, 22.731], [7.181, 9.069, 19.01], [2.054, 2.429, 24.497], [5.558, 3.801, 23.022], [2.953, 8.254, 18.523], [0.292, 9.218, 18.985], [3.81, 6.384, 24.124], [2.059, 8.915, 20.909], [2.058, 3.799, 23.024], [5.739, 0.204, 18.028], [9.057, 9.051, 23.024], [5.622, 3.631, 20.846], [5.56, 5.239, 24.548], [7.441, 2.348, 20.37], [0.34, 7.626, 20.36], [7.306, 7.639, 22.54], [0.31, 6.386, 24.124], [0.305, 7.638, 22.54], [9.058, 7.68, 24.497], [6.594, 6.384, 19.15], [2.076, 10.096, 18.518], [5.56, 10.489, 24.547], [2.088, 4.879, 19.332], [5.443, 8.46, 20.916], [0.544, 6.253, 18.779], [9.09, 3.611, 20.944], [2.055, 7.679, 24.5], [5.694, 9.177, 16.798], [2.057, 9.05, 23.026], [7.31, 6.386, 24.124], [3.802, 7.638, 22.541], [3.867, 3.237, 18.866], [0.308, 1.136, 24.122], [0.308, 10.163, 22.734], [0.304, 2.322, 20.452], [8.588, 5.712, 17.317], [9.178, 1.157, 20.017], [9.032, 6.441, 20.369], [0.304, 2.387, 22.538], [1.957, 6.374, 20.785], [6.621, 0.468, 14.155], [9.223, 5.004, 18.98], [7.326, 7.707, 20.494], [9.058, 10.489, 24.548], [3.801, 2.387, 22.538], [5.552, 4.635, 18.974], [0.31, 4.915, 22.735], [2.058, 10.488, 24.548], [2.119, 3.488, 20.907], [5.555, 2.43, 24.493], [4.015, 5.822, 19.535], [3.596, 7.628, 20.396], [2.061, 5.238, 24.549], [3.808, 1.136, 24.122], [9.055, 2.43, 24.494], [3.808, 4.914, 22.734], [5.556, 7.68, 24.496], [9.058, 3.801, 23.022], [5.843, 1.171, 20.082], [7.309, 1.137, 24.121], [3.807, 10.163, 22.734], [7.701, 0.902, 17.853], [5.235, 4.744, 16.894], [5.557, 9.051, 23.023], [3.846, 1.921, 20.324], [7.303, 2.39, 22.537], [7.446, 3.704, 18.897], [8.913, 9.986, 18.683], [9.059, 5.239, 24.548], [9.03, 8.904, 20.85], [7.309, 4.916, 22.732], [8.882, 8.896, 16.967], [5.394, 1.647, 16.697], [3.91, 0.33, 18.928], [2.134, 6.95, 16.77], [7.216, 7.532, 17.205], [10.229, 8.784, 15.115], [1.742, 0.928, 14.449], [6.523, 6.578, 15.364], [6.913, 0.419, 12.129], [7.569, 1.536, 15.7], [5.033, 4.624, 14.282], [0.314, 3.662, 18.969], [1.844, 1.085, 20.03], [3.496, 3.083, 16.546], [1.496, 9.659, 16.516], [9.158, 5.486, 15.012], [9.524, 4.303, 12.516], [5.074, 8.792, 14.523], [8.774, 7.59, 13.85], [1.903, 1.493, 17.134]]}, "structure_after_r2SCAN": {"cell_angstrom": [10.5, 10.5, 30.0], "elements": "Si O O Si Si O O O O Si O O O Si O Si O Si O O O O Si O Si Si Si Si O O Si O O O Si Si Si Si O O O O Si O O O Si O O O O O O O O Si O O O O O O O O O Si O Si O Si O Si O O O Hf O O Hf O Hf Hf Hf O O Hf Hf O Hf O O O Hf O Hf O O O O O Hf Hf O O Hf O Hf O O O O O O Hf Hf O O Hf O O O O O Hf O Hf O O O Hf O Hf O O O Hf Hf O O Hf O O O O O O Y Y Y O O Y Y O O O Y O Sr O Sr O O", "tags": "0111101011101010110111000111001100110100100001010011111111011110001000012122112121212112222112111121222122111121111221221211222222122112121121211111111111111111111", "positions_angstrom": [[6.169, 8.598, 8.832], [0.891, 2.439, 12.127], [8.296, 2.18, 12.3], [10.225, 9.9, 11.061], [8.278, 3.581, 13.029], [3.147, 6.063, 7.073], [3.484, 6.184, 10.986], [7.966, 6.501, 6.33], [5.281, 8.104, 10.083], [8.152, 8.144, 12.504], [9.875, 1.078, 15.42], [3.481, 0.656, 8.493], [1.196, 4.798, 10.994], [1.668, 5.991, 7.763], [6.726, 8.872, 12.417], [1.436, 3.488, 6.464], [1.245, 9.941, 11.606], [2.053, 2.326, 13.289], [7.749, 8.847, 9.024], [2.068, 5.35, 16.909], [5.126, 1.306, 10.534], [1.287, 7.325, 11.783], [9.06, 3.06, 6.81], [9.16, 4.525, 7.454], [2.323, 1.757, 8.68], [0.12, 3.684, 11.45], [5.592, 4.89, 12.511], [1.893, 6.212, 10.791], [2.502, 4.258, 5.451], [5.231, 5.897, 5.673], [8.879, 7.884, 9.705], [7.136, 4.53, 12.405], [0.892, 1.212, 9.202], [1.892, 6.64, 9.243], [4.518, 7.38, 11.312], [0.968, 1.066, 15.724], [6.396, 6.218, 6.817], [1.967, 8.672, 12.434], [6.425, 4.864, 7.754], [9.197, 1.808, 7.843], [8.193, 3.525, 14.629], [5.918, 7.503, 7.673], [6.14, 3.351, 7.177], [2.119, 2.193, 7.128], [5.834, 2.175, 8.247], [3.032, 2.752, 9.8], [3.899, 4.96, 6.1], [3.61, 8.558, 12.055], [10.445, 3.09, 5.869], [4.702, 3.563, 6.428], [0.194, 7.448, 15.803], [3.372, 1.878, 12.38], [1.73, 8.823, 13.978], [9.859, 3.152, 10.09], [5.578, 6.483, 12.133], [4.045, 2.519, 11.08], [4.844, 3.856, 11.464], [9.3, 0.589, 10.348], [7.493, 2.953, 6.295], [3.682, 6.903, 14.855], [8.416, 7.282, 11.126], [10.203, 8.77, 9.907], [2.261, 3.632, 14.168], [9.209, 6.753, 8.661], [0.376, 6.528, 6.842], [5.028, 0.92, 8.911], [9.188, 9.542, 12.295], [9.854, 1.72, 9.325], [5.696, 10.062, 8.411], [9.309, 6.097, 7.213], [1.32, 4.409, 7.824], [4.968, 5.991, 15.128], [6.927, 10.527, 22.355], [6.845, 9.372, 18.645], [1.673, 2.791, 24.121], [5.178, 4.163, 22.646], [2.706, 8.566, 18.205], [-0.129, 9.449, 18.613], [3.429, 6.746, 23.748], [1.698, 9.278, 20.469], [1.677, 4.161, 22.648], [5.344, 0.518, 17.731], [8.676, 9.413, 22.648], [5.234, 3.975, 20.459], [5.18, 5.601, 24.172], [7.079, 2.641, 19.944], [-0.058, 7.895, 20.019], [6.926, 8.001, 22.164], [-0.071, 6.748, 23.748], [-0.076, 8.0, 22.164], [8.677, 8.042, 24.121], [6.265, 6.706, 18.764], [1.728, 10.324, 18.438], [5.179, 10.851, 24.171], [1.702, 5.264, 18.876], [5.071, 8.802, 20.54], [0.092, 6.516, 18.53], [8.707, 3.958, 20.547], [1.674, 8.041, 24.123], [5.265, 9.42, 16.567], [1.676, 9.412, 22.65], [6.929, 6.748, 23.748], [3.422, 8.0, 22.165], [3.512, 3.605, 18.457], [-0.073, 1.498, 23.746], [-0.073, 10.525, 22.358], [-0.031, 2.718, 20.086], [8.307, 6.062, 16.985], [8.874, 1.475, 19.778], [8.621, 6.781, 20.086], [-0.077, 2.749, 22.162], [1.606, 6.719, 20.419], [6.557, 0.649, 13.983], [8.821, 5.334, 18.696], [6.928, 8.032, 20.126], [8.677, 10.851, 24.172], [3.42, 2.749, 22.162], [5.197, 4.979, 18.604], [-0.071, 5.277, 22.359], [1.678, 10.85, 24.172], [1.745, 3.878, 20.501], [5.174, 2.792, 24.117], [3.659, 6.147, 19.171], [3.256, 7.902, 20.061], [1.68, 5.6, 24.173], [3.428, 1.498, 23.746], [8.674, 2.792, 24.117], [3.427, 5.276, 22.358], [5.175, 8.042, 24.12], [8.677, 4.163, 22.646], [5.44, 1.504, 19.793], [6.928, 1.499, 23.744], [3.426, 10.525, 22.358], [7.312, 1.344, 17.794], [4.909, 5.151, 16.544], [5.176, 9.413, 22.647], [3.481, 2.331, 19.964], [6.923, 2.752, 22.161], [7.067, 4.04, 18.521], [8.559, 10.34, 18.515], [8.678, 5.601, 24.172], [8.634, 9.26, 20.484], [6.928, 5.278, 22.356], [8.417, 9.57, 16.551], [5.055, 1.909, 16.38], [3.527, 0.71, 18.59], [2.165, 7.537, 16.247], [6.982, 7.866, 16.822], [9.972, 9.146, 14.987], [1.76, 1.082, 14.279], [6.197, 7.009, 15.025], [7.087, 0.523, 12.023], [7.582, 1.621, 15.575], [5.016, 4.756, 14.017], [-0.089, 3.978, 18.534], [1.479, 1.432, 19.765], [3.245, 3.443, 16.173], [1.277, 10.072, 16.385], [9.702, 5.528, 15.118], [9.666, 4.374, 12.568], [4.944, 9.184, 14.264], [8.722, 7.567, 13.861], [1.598, 2.059, 16.802]]}, "run_times": ["melt and quench of 2 cells with the learned potential PET-MAD, 64 runs (163 atoms): 2,223 to 6,086 s each on 4 vCPUs (AMD EPYC, Intel Xeon).", "r²SCAN relaxation, 128 runs (163 atoms): 107 to 1,267 s each on 16 vCPUs (AMD EPYC, Intel Xeon).", "HSE06 single point, 4 runs (163 atoms): 440 to 743 s each on 16 vCPUs (AMD EPYC)."]}